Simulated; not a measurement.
{"formula": "KY2CuS4", "space_group": "Cmcm", "property": "lattice thermal conductivity", "of": {"temperature_K": 300}, "method": {"name": "the phonons' Boltzmann equation with three-phonon, four-phonon and isotope scattering, and wave-like tunnelling between branches, on forces from r²SCAN", "program": "The DFT code, phono3py 4.13 and FourPhonon 1.3, with our own scripts for the force constants", "known_error": "In our test of r²SCAN near 300 K on 44 crystals that are bonded in three dimensions, it lay typically 13% above single crystals' measured values and 50% above polycrystals', and one in ten was off by a factor of 2."}, "notes": ["The conductivity is a mean over directions, for the perfect lattice as it is at 0 K, whether or not that survives to this temperature.", "The force constants were fitted to the forces in 86 randomly displaced supercells, with Born charges found by perturbation theory with r²SCAN.", "The strongest bonds set the cubic forces' share, which says little of a loosely held atom.", "The carriers' medians are weighted by the heat that each mode carries, and that of the free path needn't be the product of the other two. These medians follow whichever modes still carry the heat, so more scattering can raise them.", "Branches are counted from the lowest at each wavevector.", "The phonons' mesh has 650 wavevectors, and a listed mode's share of the heat is that of all its equivalent wavevectors together. The modes nearest Γ also stand for the longer waves that the mesh misses, so their shares, and those of the lowest frequencies, depend on the mesh.", "Tunnelling between branches is in the conductivity, and is left out of the shares of the heat and of the medians.", "An element's sites are numbered in the order in which the structure lists them.", "Wavevectors q are in the reciprocal axes of the conventional cell.", "The remaining notes are on the crystal's structure and ground state.", "r²SCAN puts Cu's and Ag's filled d levels too high, so such a compound's gap is typically 0.6 to 1.1 eV too narrow, and can close."], "values": {"conductivity_W_per_m_K": 3.2, "conductivity_by_axis_W_per_m_K": {"a": 4.5, "b": 2.4, "c": 2.7}, "isotopically_pure_conductivity_W_per_m_K": 3.2, "conductivity_in_100_nm_grains_W_per_m_K": 2.2, "conductivity_by_axis_within_one_100_nm_grain_W_per_m_K": {"a": 3.4, "b": 1.5, "c": 1.7}, "frequency_below_which_heat_is_carried_in_100_nm_grains_cm-1": {"50%": 62, "90%": 145}, "percent_of_heat_by_the_lowest_three_branches_in_100_nm_grains": 54, "lattice_thermal_diffusivity_mm2_per_s": 1.9, "isochoric_heat_capacity_MJ_per_m3_K": 1.69, "heat_carriers": {"median_free_path_nm": 35, "median_speed_km_per_s": 2.5, "median_lifetime_ps": 13, "percent_of_heat_capacity_that_carries_half_the_heat": 0.93}, "frequency_below_which_heat_is_carried_cm-1": {"50%": 51, "90%": 114}, "percent_of_heat_by_frequency_cm-1": {"0 to 20": 8, "20 to 40": 28, "40 to 60": 24, "60 to 80": 19, "80 to 100": 7, "100 to 120": 5, "120 to 140": 2, "140 to 160": 2, "160 to 180": 2, "over 180": 3}, "percent_of_heat_by_branch": {"1": 24, "2": 22, "3": 20, "4": 7, "5": 7, "6": 2, "7 to 48": 19}, "modes_that_carry_the_most_heat": [{"branch": 3, "at": "q = (0, 1/5, 0)", "equivalent_wavevectors": 2, "frequency_cm-1": 24, "speed_km_per_s": 4.7, "lifetime_ps": 72, "percent_of_heat": 3.0}, {"branch": 3, "at": "q = (0, 0, 1/5)", "equivalent_wavevectors": 2, "frequency_cm-1": 26, "speed_km_per_s": 5.1, "lifetime_ps": 60, "percent_of_heat": 2.9}, {"branch": 3, "at": "q = (0, 1/5, 1/5)", "equivalent_wavevectors": 4, "frequency_cm-1": 34, "speed_km_per_s": 4.6, "lifetime_ps": 36, "percent_of_heat": 2.5}, {"branch": 1, "at": "q = (0, 1/5, 1/5)", "equivalent_wavevectors": 4, "frequency_cm-1": 19, "speed_km_per_s": 2.7, "lifetime_ps": 96, "percent_of_heat": 2.3}, {"branch": 2, "at": "q = (1/13, 1/5, 1/5)", "equivalent_wavevectors": 8, "frequency_cm-1": 30, "speed_km_per_s": 3.1, "lifetime_ps": 29, "percent_of_heat": 1.9}, {"branch": 3, "at": "q = (1/13, 0, 1/5)", "equivalent_wavevectors": 4, "frequency_cm-1": 43, "speed_km_per_s": 4.7, "lifetime_ps": 21, "percent_of_heat": 1.9}, {"branch": 2, "at": "q = (1/13, 0, 1/5)", "equivalent_wavevectors": 4, "frequency_cm-1": 27, "speed_km_per_s": 3.2, "lifetime_ps": 44, "percent_of_heat": 1.9}, {"branch": 2, "at": "q = (1/13, 1/5, 0)", "equivalent_wavevectors": 4, "frequency_cm-1": 24, "speed_km_per_s": 2.9, "lifetime_ps": 52, "percent_of_heat": 1.8}], "heat_capacity_weighted_anharmonic_linewidth_percent_of_frequency": 2.1, "cubic_forces_at_classical_thermal_displacements_percent_of_harmonic": 20, "four_phonon_percent_of_heat_carrying_phonons_scattering": 12, "tunnelling_percent_of_conductivity": 5}, "structure": {"cell": {"a": 3.951, "b": 13.459, "c": 13.687}, "sites": [["K", "4c", 0, 0.1089, 0.25], ["Y", "8f", 0, 0.3655, 0.0627], ["Cu", "4c", 0, 0.8371, 0.25], ["S", "4a", 0, 0, 0], ["S", "4c", 0, 0.4304, 0.25], ["S", "8f", 0, 0.2631, 0.6117]], "relaxed_in": "r²SCAN", "starting_structure": "a measured one from the Crystallography Open Database"}, "ground_state": {"method": "r²SCAN", "program": "dft", "energy_above_hull_meV_per_atom": 0, "magnetic_order": "none"}, "notes_on_the_results": {"notes": ["The conductivity would be 16% higher without four-phonon scattering, and 1% lower in the relaxation-time approximation.", "Our own correction for the longest sound waves, which phono3py's mesh samples poorly, gives 11% of the conductivity.", "The grains' walls are taken to scatter every phonon. The conductivity in grains includes 0.17 W/(m K) of tunnelling, which was calculated again with the walls' scattering added to the modes' widths. The values by axis within one grain include tunnelling.", "Tunnelling isn't calculated again for the mean values without four-phonon scattering and with one isotope of each element, but is held at 0.17 W/(m K).", "By the fitted force constants, the lowest optical mode at Γ is 43 cm⁻¹, with 48% of its kinetic energy on Y, 35% on S (18% on S1 and 16% on S3) and 15% on K; and the lowest mode of the waves that double the cell, at q = (0, 0, 1/2), is 30 cm⁻¹, moving the atoms mostly along b, with 47% of its kinetic energy on Y, 32% on S (15% on S3 and 10% on S1) and 13% on Cu. Under 40 cm⁻¹ the fit can be off by tens of cm⁻¹, and can hide a weak instability. A mode can be low because its atoms are heavy, so these shares needn't show which atom is held most loosely.", "A separate calculation of its harmonic spectrum, by frozen waves, found no imaginary mode at its own wavevectors."]}, "run_times": {"this_property": ["Drawing of randomly displaced supercells: 2 s on 4 vCPUs (AMD EPYC).", "r²SCAN single point, 90 runs: from 12 s (48 atoms, 2×2×2 k-mesh) to 59 s (80 atoms, 16 k-points) on 16 vCPUs, summing to 36 min.", "r²SCAN DFPT permittivity and Born charges with their ground state (16 atoms, 80 k-points, further k-points of its own for the field's response): 50 s on 16 vCPUs (AMD EPYC).", "phono3py and FourPhonon, phonon Boltzmann transport with three-phonon scattering and randomly sampled four-phonon processes, after a fit of force constants to given forces (16 atoms, 650 three-phonon q-points): 4.3 min on 16 vCPUs (Intel Xeon).", "Together these used 11 vCPU-hours."]}}